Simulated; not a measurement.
{"fragment": "IrF", "formula": "IrF", "covered_by": "CO*, 4 in the cell, or 3.9 a nm²", "face": "Ir(111)", "about": "Part of a network of reactions for the thermal atomic layer deposition of Ir on itself. The slab was cut from the crystal at rev-vdW-DF2's lattice (a = 3.859 Å), and is 11.1 Å thick, with its lowest 67% of atoms held. In rev-vdW-DF2's tests of this slab with Cl, CO and an adatom, a finer k-mesh than the energies' moved an energy of adsorption by up to 0.02 eV (1.0%), a wider cell (where the site was the same) by 0.05 eV (2.3%), and more held layers by 0.06 eV (2.9%), where the percentages are of those energies' mean size.", "method": "Plane-wave PAW DFT in our DFT code. rev-vdW-DF2 made the structures and vibrations, from starts that learned potentials proposed, and r²SCAN+rVV10, optB88-vdW and RPBE are single points on those structures. optB88-vdW is close kin to rev-vdW-DF2, so their agreement shows little. RPBE has no dispersion, so it binds large fragments too weakly, to the slab and to each other. A star marks what is adsorbed. Energies are electronic, with no zero-point energy unless they say so. PET-MAD ran with D3 dispersion. The slab is Ir96, with its lowest 64 atoms held, in a cell of 1.03 nm² by 27.5 Å, with a dipole correction. Its k-mesh is 2×2 shifted for structures and 3×3 shifted for energies, which are extrapolated from a Gaussian smearing of 0.2 eV. Each energy had a search for lower electronic states. rev-vdW-DF2's also tested for a magnet, and the other methods have spin only where it found one. In a bond or a structure the slab's atoms are marked (s) and the layer's (l), and z is from the slab's highest atom under the layer alone. Atoms count as bonded within 1.22 times the sum of their covalent radii plus 0.1 Å, and hollows of different stacking aren't told apart. Wavenumbers are with the slab held still, so by the reduced mass the stretch of a bond to one of its atoms is too low, by up to about half where that atom is much the lighter. The layer is held still too, so the stretch of a heavy atom's bond to one of its light atoms can be several times too low. The layer's copies are spectators, and whatever the equation names is added to them. Every structure has that same count, which stay whole on the slab but are arranged anew, and its energy is taken against the layer alone, as its own search arranged it, which needn't be the lowest way. What is added can squeeze the spectators into the rest of a small cell, which can cost more than on a wide face at this coverage. Only a metal atom that is added, bare or in a complex, may bond to spectators, and not if one of its ligands is their like. Any other bond to one counts as another species, and so as another step. Whether such a layer would form, or last at a process's temperature, isn't tested here.", "the_layer_alone_in_rev-vdW-DF2": {"copies_by_their_bonds": {"C to 1 Ir": 4}}, "known_errors": ["Against 9 binding energies of H, O and small molecules on Ru, Rh and Ir, derived from measurements, the mean absolute error was 0.33 eV (29% of the mean size) in rev-vdW-DF2, 0.49 (43%) in r²SCAN+rVV10, 0.33 (29%) in optB88-vdW and 0.29 (25%) in RPBE. In rev-vdW-DF2, all of them were too strong. RPBE's error is mostly that of NH₃ and two alkanes, which it binds too weakly or not at all. In rev-vdW-DF2, 7 differences between them of over 0.2 eV (0.61 on average) were 25% off, and 100% had the right sign. So rev-vdW-DF2 missed our pass mark (0.2 eV and 25%, with differences under 50% off and 85% right in sign). Trends between faces are barely tested. No measured case had a halogen, a precursor or a large ligand, or was on Mo or a compound.", "In all 26 whole reactions that were checked against tabulated enthalpies (of metal halides, carbonyls and RuO₄), all four methods put the way from the gaseous precursor to the film too far uphill, by a mean 1.6 to 1.9 eV a molecule (47% to 57% of the mean size). Their spread doesn't show this error, and how it's shared among the steps is unknown.", "That check is of clean faces. Among spectators only two values were checked, water's binding among O on Ru and CO's barrier to burning among O on Rh (with 0.44 of a layer, against the measured 0.5), and the mean absolute error was 0.18 eV (20% of the mean size) in rev-vdW-DF2, 0.33 (37%) in r²SCAN+rVV10, 0.18 (21%) in optB88-vdW and 0.27 (30%) in RPBE. These are too few for a pass.", "A lower arrangement may exist. A fragment that is no step's reactant has seldom had such a start.", "Of 161 random states and tops on covered faces, a search twice as long from another seed found one lower by over 0.1 eV for 29 (18%), by 1.12 eV at most, and only a higher one for 25. It found one for 1 of the 2 that had none.", "In 14 random cases with no spin in the narrower cells, VASP's r²SCAN+rVV10 gave the saddles' heights over their two ends within 0.008 eV of this program's on average (1.0% of their mean size), and 0.04 eV at worst."], "search": "The learned potential PET-MAD relaxed 56 starts, and then 32 changes to the lowest. Some were set aside, as it broke up (1 start). Another learned potential relaxed the lowest again. DFT relaxed 3 of the proposed structures.", "reaction": "Ir(solid) + HF(g) → IrF* + 0.5 H2(g)", "its_energy_eV": {"covered": {"rev-vdW-DF2": 1.1, "r²SCAN+rVV10": 1.04, "optB88-vdW": 0.97, "RPBE": 1.25, "range": "0.28 eV, 26% of their mean size (0.13 eV without RPBE)", "signs": "agree"}, "clean": {"rev-vdW-DF2": 0.7, "r²SCAN+rVV10": 0.65, "optB88-vdW": 0.57, "RPBE": 0.7}}, "rise_from_the_clean_face_eV": {"rev-vdW-DF2": 0.4, "r²SCAN+rVV10": 0.39, "optB88-vdW": 0.4, "RPBE": 0.55, "range": "0.16 eV, 37% of their mean size (0.01 eV without RPBE)", "signs": "agree"}, "in_rev-vdW-DF2": {"bonded": "Ir to 3 Ir", "bonded_on_the_clean_face": "Ir to 3 Ir", "bonds_to_the_slab_Å": {"Ir1–Ir(s)": [2.46, 2.46, 2.47]}, "own_bonds_Å": {"Ir1–F2": 1.87}, "bader_charge_e": -0.13, "bader_charges_e": {"Ir1": 0.41, "F2": -0.54}, "work_function_eV": {"the_layer_alone": 5.99, "with_it": 6.23}, "wavenumbers_cm-1": "66 67 119 121 159 621", "to_the_nearest_spectators_Å": ["Ir1–C(l) 4.13", "Ir1–C(l) 5.54", "Ir1–C(l) 5.54"], "structure_Å": "Ir1 0.00 0.00 1.64; F2 -0.01 -0.03 3.52; Ir(s) -1.43 -0.82 -0.18; Ir(s) 1.43 -0.81 -0.19; Ir(s) 0.00 1.66 -0.19; C(l) 2.56 -3.23 1.83; C(l) -5.36 1.39 1.83; C(l) -1.46 -5.34 1.84"}, "run_times": ["a search for a fragment's layers with the learned potential PET-MAD (136 atoms): 3,047 s on 16 vCPUs (AMD EPYC).", "anneals by molecular dynamics, and relaxations with a learned potential, and not DFT (104 atoms): 102 s on one shared H100.", "relaxations with a learned potential, and not DFT, 2 runs (104 to 106 atoms): 1 to 2 s each on one shared H100.", "rev-vdW-DF2 relaxation of a slab in our DFT code, 8 runs (104 to 106 atoms): 62 to 724 s each on 16 vCPUs (AMD EPYC, Intel Xeon).", "rev-vdW-DF2 single point on a slab in our DFT code, with a search for lower electronic states, 3 runs (104 to 106 atoms): 61 to 583 s each on 16 vCPUs (AMD EPYC, Intel Xeon).", "a search for a fragment's poses with the learned potential PET-MAD (98 atoms): 135 s on 16 vCPUs (AMD EPYC).", "a search for a fragment's poses among spectators with the learned potential PET-MAD (106 atoms): 217 s on 16 vCPUs (AMD EPYC).", "r²SCAN+rVV10 single point on a slab in our DFT code, with a search for lower electronic states, 2 runs (104 to 106 atoms): 226 to 635 s each on 16 vCPUs (AMD EPYC, Intel Xeon).", "optB88-vdW single point on a slab in our DFT code, with a search for lower electronic states, 2 runs (104 to 106 atoms): 69 to 265 s each on 16 vCPUs (AMD EPYC, Intel Xeon).", "RPBE single point on a slab in our DFT code, with a search for lower electronic states, 2 runs (104 to 106 atoms): 55 to 84 s each on 16 vCPUs (AMD EPYC, Intel Xeon).", "rev-vdW-DF2 force constants of an adsorbate by finite differences in our DFT code (106 atoms): 273 s on 16 vCPUs (AMD EPYC)."]}